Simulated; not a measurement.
{"formula": "BeSe", "space_group": "P4_2/mnm", "property": "Seebeck coefficient against doping and temperature", "of": {"carriers": "holes"}, "method": {"name": "Boltzmann equation at a constant relaxation time, on r²SCAN's bands with spin–orbit coupling", "program": "The DFT code and BoltzTraP2 26.3.1", "known_error": "In our only tests with gaps over 1 eV in r²SCAN, on three oxides and TiCoSb, whose gaps reach 2.2 eV, it fell short of all 14 measured coefficients, typically by a third."}, "notes": ["BoltzTraP2 interpolated the bands from 158 k-points that symmetry leaves distinct, and misses further points near the edges by about 2 meV.", "Each mass is that of one parabolic band with as many holes and the same conductivity or Seebeck coefficient.", "The values without an axis are for grains of all orientations side by side.", "While one sign of carrier conducts, the coefficient depends on how the relaxation time changes with energy, and not on its length. The second set of values has scattering in proportion to the density of states, which in doped crystals missed measurements by more, nearly always falling short, and sometimes had the wrong sign.", "Doping only moves the Fermi level in the static crystal's bands, which is crude at 10²¹ per cm³. Phonon drag and polarons are left out, and whether the crystal can be so doped or so heated isn't calculated.", "The remaining notes are on the crystal's structure and ground state.", "The gap in r²SCAN is typically 20 to 30% too narrow, by our tests."], "values": {"net_doping_per_cm3": [1e+18, 1e+19, 1e+20, 1e+21], "seebeck_coefficient_microvolt_per_K": {"300 K": [495, 302, 140, 44], "600 K": [609, 412, 226, 87], "900 K": [674, 477, 284, 125]}, "seebeck_coefficient_with_scattering_by_density_of_states_microvolt_per_K": {"300 K": [416, 228, 90, 18], "600 K": [534, 339, 163, 43], "900 K": [599, 402, 214, 69]}, "seebeck_coefficient_by_axis_microvolt_per_K": {"a": {"300 K": [490, 298, 137, 45], "600 K": [606, 410, 224, 88], "900 K": [674, 476, 284, 126]}, "c": {"300 K": [511, 317, 148, 42], "600 K": [617, 420, 230, 85], "900 K": [677, 479, 285, 124]}}, "conductivity_over_relaxation_time_1e18_per_ohm_m_s": {"300 K": [0.03, 0.3, 2.9, 29], "600 K": [0.029, 0.29, 2.9, 29], "900 K": [0.029, 0.29, 2.9, 29]}, "conductivity_over_relaxation_time_by_axis_1e18_per_ohm_m_s": {"a": {"300 K": [0.035, 0.34, 3.2, 32], "600 K": [0.032, 0.32, 3.2, 32], "900 K": [0.032, 0.32, 3.2, 32]}, "c": {"300 K": [0.021, 0.22, 2.3, 23], "600 K": [0.023, 0.23, 2.3, 23], "900 K": [0.023, 0.23, 2.4, 23]}}, "fermi_level_below_the_valence_band_top_eV": {"300 K": [-0.08, -0.02, 0.07, 0.29], "600 K": [-0.22, -0.1, 0.04, 0.28], "900 K": [-0.39, -0.21, -0.02, 0.26]}, "conductivity_mass_in_electron_masses": {"300 K": [0.93, 0.94, 0.98, 0.96], "600 K": [0.96, 0.96, 0.97, 0.97], "900 K": [0.97, 0.97, 0.97, 0.98]}, "seebeck_mass_in_electron_masses": {"300 K": [1.0, 1.0, 1.2, 1.5], "600 K": [1.2, 1.2, 1.3, 1.5], "900 K": [1.4, 1.4, 1.4, 1.6]}, "highest_power_factor_over_relaxation_time_1e10_W_per_m_K2_s": {"300 K": 6.3, "600 K": 22, "900 K": 45}, "doping_at_that_power_factor_per_cm3": {"300 K": 3e+20, "600 K": 1e+21, "900 K": 1e+21}, "seebeck_coefficient_at_that_power_factor_microvolt_per_K": {"300 K": 91, "600 K": 87, "900 K": 125}, "with_a_coefficient_of_at_least_100_microvolt_per_K": {"highest_power_factor_over_relaxation_time_1e10_W_per_m_K2_s": {"300 K": 6.2, "600 K": 21}, "doping_at_that_power_factor_per_cm3": {"300 K": 2e+20, "600 K": 7e+20}, "seebeck_coefficient_at_that_power_factor_microvolt_per_K": {"300 K": 100, "600 K": 102}}, "gap_of_these_bands_eV": 3.22}, "structure": {"cell": {"a": 6.267, "c": 3.666}, "sites": [["Be", "4f", 0.1691, 0.1691, 0], ["Se", "4g", 0.191, 0.809, 0]], "relaxed_in": "r²SCAN", "starting_structure": "a calculated one from the Alexandria database"}, "ground_state": {"method": "r²SCAN", "program": "dft", "energy_above_hull_meV_per_atom": 62, "magnetic_order": "none"}, "notes_on_the_results": {"notes": ["The bands have a gap of 3.22 eV, against a gap of 3.33 eV without spin–orbit coupling.", "Within 0.3 eV of their top, the valence bands have maxima at Γ (one valley), at Γ (one valley, 0.10 eV lower) and at Γ (one valley, 0.25 eV lower).", "The highest power factor is sought among the dopings of 10¹⁷ to 10²¹ per cm³ that give the coefficient the carriers' own sign, and leave the Fermi level within 0.5 eV of the gap. At 600 and 900 K it is still rising at one of those limits. At 300 and 600 K its coefficient is under 100 μV/K in size, so the carriers' own conduction of heat would leave a poor thermoelectric.", "The remaining notes are on the crystal's structure and ground state.", "The crystal lies 62 meV per atom above another structure of this formula, one from the Materials Project in space group F-43m."]}, "run_times": {"this_property": ["r²SCAN+SOC single point with band energies, 3 runs (8 atoms, 72 k-points): from 6 s (bands at 42 k-points) to 8 s (bands at 36 k-points) on 16 vCPUs, summing to 21 s.", "BoltzTraP2, band interpolation and Boltzmann transport (8 atoms, 8 bands, 158 irreducible k-points): 4 s on 4 vCPUs (AMD EPYC).", "BoltzTraP2, band interpolation and search for valleys (8 atoms, 8 bands, 158 irreducible k-points): 2 s on 4 vCPUs (AMD EPYC).", "Together these used 6.0 vCPU-minutes."]}}